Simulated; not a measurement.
{"pair": "Ge–Rb", "atomic_numbers": [32, 37], "series": ["Short-range repulsion between Ge and another atom", "Short-range repulsion between Rb and another atom"], "about": "The energy of two neutral atoms as they're pushed together, over that of the separate atoms in the same method. It sets how an ion scatters and slows in plasma etching, sputtering and implantation. Each value is that of the lowest electronic state found with the nuclei at rest. A real collision can be too fast to stay in that state, and can eject electrons, and in a solid the neighbours change the last few eV.", "method": "All-electron calculations in PySCF, spin-unrestricted, with scalar relativity (spin-free X2C), Gaussian nuclei, density fitting and no spin–orbit coupling. The basis is Dyall's uncontracted all-electron triple-zeta one, to which we added even-tempered diffuse functions, and d and f functions in its gaps. It has no counterpoise correction. Of the functionals, r²SCAN is the main one, and only ωB97M-V has a term for dispersion.", "search": "At each distance r²SCAN searched the spins and the numbers of filled σ, π, δ and φ orbitals, in the like double-zeta basis, with real orbitals and the symmetry C2v. It moved one electron at a time, tried the neighbouring distances' configurations and orbitals, and tried opposite spins on the two atoms. The other methods ranked up to twelve of its configurations within 2 eV of its lowest, in that basis. Its own lowest few and each of theirs were then run in the triple-zeta basis, where each method gives its lowest. They all start from r²SCAN's orbitals, so they can miss a state that it puts higher or lacks, as where Hartree–Fock would part the two spins further, or slide into another of the same symmetry. No solution's stability was tested, so one may be a saddle point, and too high. For each free atom, up to eight within 2 eV were run in every method. A d-block atom was also run from every high-spin filling of its s and d orbitals, and of their hybrids. Under about 100 eV, Hartree–Fock then made a like search of its own for the pair, and gives the lower of its two results. MP2 and CCSD(T) weren't run on that search's states.", "correlated_methods": "CCSD(T) is unrestricted MP2 in the triple-zeta basis, plus the difference between CCSD(T) and MP2 in the double-zeta one, without its highest empty orbitals. For the pair it's the lowest over the configurations that are lowest in r²SCAN, ωB97M-V or MP2. A run with an amplitude over 0.6 has broken down, and isn't counted, for the pair or for an atom. CCSD(T) also needs the same Hartree–Fock determinant in both bases. So under 100 eV it isn't given where a jump in the difference between their MP2 correlation energies suggests otherwise, as at about 0.2% of points. MP2 and CCSD(T) correlate the outer 23 of the 69 electrons, and are given only at distances where a gap still lies between those and the rest. In MP2 tests of four heavy pairs that freeze shallow shells, that raised the repulsion by up to 4% at 20 to 110 eV, and by up to 16% at a few eV.", "formulas": "ZBL, Kr–C and Molière aren't calculations of this pair. They're the general screened Coulomb formulas that simulators of sputtering and implantation use, with the last two on Firsov's screening length, as in SDTrimSP's manual (Mutzke et al., report IPP 2019-02).", "numerical_checks": "A sample of 89 pairs was searched again, about twice as widely. Atoms with open d shells are the hardest to search, and there is one such atom in 39 of those pairs, and two in 14. Of the sample's 1845 distances, the second search was over 0.05 eV lower at 5 (at worst by 0.08 eV, for Mg–La at 2.2 Å, or 4% of its energy of 2.11 eV), and the first at 4 (at worst by 0.12 eV, for Br–Zr at 2 Å, or 7.1% of its energy of -1.67 eV). At 24 test geometries of 12 pairs, a much finer grid, exact integrals on the same density, and dropping fewer nearly dependent functions each moved r²SCAN's repulsion by at most 0.004 eV, and at most 0.7%.", "lab_check": "This sort of pair hasn't been checked against measurements, which we have only for pairs of noble gases. Pairs of noble gases missed our check against 26 curves of 14 pairs, which were fitted to the scattering of fast beams between 1954 and 1974, and mostly come from one review (Leonas, Sov. Phys. Usp. 15, 266 (1973)). At the middles of those curves, from 0.4 to 78 eV, r²SCAN's closest approach is off by a mean 5.4% (the mark was 5%, the signed mean is +3.7% and the worst 13%), CCSD(T)'s by 5.4% and the ZBL formula's by 9.7%. In its changes between pairs, of a mean 0.61 Å, r²SCAN is off by 21% (the mark was a third), with the right sign in 219 of the 222 over 0.1 Å.", "free_atoms_in_r²SCAN": {"Ge": {"spin": 2, "highest_filled_level_eV": -4.69}, "Rb": {"spin": 1, "highest_filled_level_eV": -2.49}}, "energies_eV": [{"distance_Å": 0.3, "r²SCAN": 7679.4, "LDA": 7661.3, "PBE0": 7674.9, "ωB97M-V": 7680.0, "Hartree–Fock": 7685.8, "ZBL": 7767.1, "Kr–C": 7637.1, "Molière": 7964.6}, {"distance_Å": 0.35, "r²SCAN": 5151.4, "LDA": 5137.1, "PBE0": 5148.6, "ωB97M-V": 5152.7, "Hartree–Fock": 5158.3, "ZBL": 5239.5, "Kr–C": 5168.9, "Molière": 5618.4}, {"distance_Å": 0.4, "r²SCAN": 3601.9, "LDA": 3588.7, "PBE0": 3600.8, "ωB97M-V": 3604.1, "Hartree–Fock": 3614.9, "MP2": 3608.6, "CCSD(T)": 3610.1, "ZBL": 3656.0, "Kr–C": 3609.3, "Molière": 4091.0}, {"distance_Å": 0.45, "r²SCAN": 2567.9, "LDA": 2556.5, "PBE0": 2565.9, "ωB97M-V": 2569.1, "Hartree–Fock": 2575.5, "MP2": 2573.7, "CCSD(T)": 2573.8, "ZBL": 2621.2, "Kr–C": 2584.4, "Molière": 3047.4}, {"distance_Å": 0.5, "r²SCAN": 1882.6, "LDA": 1873.3, "PBE0": 1881.1, "ωB97M-V": 1883.8, "Hartree–Fock": 1888.4, "MP2": 1887.5, "CCSD(T)": 1887.5, "ZBL": 1921.4, "Kr–C": 1889.5, "Molière": 2308.4}, {"distance_Å": 0.6, "r²SCAN": 1070.5, "LDA": 1063.8, "PBE0": 1070.1, "ωB97M-V": 1072.1, "Hartree–Fock": 1077.2, "MP2": 1074.4, "CCSD(T)": 1074.7, "ZBL": 1087.5, "Kr–C": 1062.0, "Molière": 1372.5}, {"distance_Å": 0.7, "r²SCAN": 594.3, "LDA": 589.9, "PBE0": 594.3, "ωB97M-V": 595.8, "Hartree–Fock": 598.0, "MP2": 595.7, "CCSD(T)": 596.1, "ZBL": 648.6, "Kr–C": 628.9, "Molière": 842.9}, {"distance_Å": 0.8, "r²SCAN": 351.5, "LDA": 348.0, "PBE0": 351.7, "ωB97M-V": 352.6, "Hartree–Fock": 355.3, "MP2": 352.0, "CCSD(T)": 352.5, "ZBL": 402.2, "Kr–C": 387.2, "Molière": 529.4}, {"distance_Å": 0.9, "r²SCAN": 220.8, "LDA": 217.9, "PBE0": 221.1, "ωB97M-V": 221.9, "Hartree–Fock": 224.7, "MP2": 221.2, "CCSD(T)": 221.8, "ZBL": 257.0, "Kr–C": 245.5, "Molière": 337.9}, {"distance_Å": 1.0, "r²SCAN": 144.8, "LDA": 142.3, "PBE0": 145.1, "ωB97M-V": 145.7, "Hartree–Fock": 148.9, "MP2": 145.2, "CCSD(T)": 145.8, "ZBL": 168.3, "Kr–C": 159.1, "Molière": 218.4}, {"distance_Å": 1.1, "r²SCAN": 97.17, "LDA": 94.95, "PBE0": 97.51, "ωB97M-V": 98.0, "Hartree–Fock": 101.3, "MP2": 97.64, "CCSD(T)": 98.26, "ZBL": 112.6, "Kr–C": 104.9, "Molière": 142.7}, {"distance_Å": 1.2, "r²SCAN": 65.87, "LDA": 63.9, "PBE0": 66.19, "ωB97M-V": 66.58, "Hartree–Fock": 69.8, "MP2": 66.34, "CCSD(T)": 66.94, "ZBL": 76.81, "Kr–C": 70.05, "Molière": 93.94}, {"distance_Å": 1.3, "r²SCAN": 44.84, "LDA": 43.13, "PBE0": 45.13, "ωB97M-V": 45.45, "Hartree–Fock": 48.48, "MP2": 45.31, "CCSD(T)": 45.84, "ZBL": 53.27, "Kr–C": 47.27, "Molière": 62.29}, {"distance_Å": 1.4, "r²SCAN": 30.63, "LDA": 29.16, "PBE0": 30.9, "ωB97M-V": 31.16, "Hartree–Fock": 33.94, "MP2": 31.11, "CCSD(T)": 31.55, "ZBL": 37.52, "Kr–C": 32.15, "Molière": 41.55}, {"distance_Å": 1.5, "r²SCAN": 21.02, "LDA": 19.74, "PBE0": 21.26, "ωB97M-V": 21.47, "Hartree–Fock": 24.01, "MP2": 21.49, "CCSD(T)": 21.85, "ZBL": 26.81, "Kr–C": 22.02, "Molière": 27.86}, {"distance_Å": 1.6, "r²SCAN": 14.48, "LDA": 13.38, "PBE0": 14.71, "ωB97M-V": 14.88, "Hartree–Fock": 17.21, "MP2": 14.96, "CCSD(T)": 15.25, "ZBL": 19.41, "Kr–C": 15.16, "Molière": 18.76}, {"distance_Å": 1.8, "r²SCAN": 6.916, "LDA": 6.052, "PBE0": 7.11, "ωB97M-V": 7.214, "Hartree–Fock": 9.214, "MP2": 7.39, "CCSD(T)": 7.566, "ZBL": 10.54, "Kr–C": 7.283, "Molière": 8.607}, {"distance_Å": 2.0, "r²SCAN": 3.226, "LDA": 2.531, "PBE0": 3.387, "ωB97M-V": 3.433, "Hartree–Fock": 5.178, "MP2": 3.662, "CCSD(T)": 3.758, "ZBL": 5.95, "Kr–C": 3.547, "Molière": 3.998}, {"distance_Å": 2.2, "r²SCAN": 1.358, "LDA": 0.808, "PBE0": 1.503, "ωB97M-V": 1.49, "Hartree–Fock": 2.878, "MP2": 1.694, "CCSD(T)": 1.782, "ZBL": 3.467, "Kr–C": 1.746, "Molière": 1.875}, {"distance_Å": 2.4, "r²SCAN": -0.139, "LDA": -0.456, "PBE0": 0.02, "ωB97M-V": 0.196, "Hartree–Fock": 1.063, "MP2": 0.12, "CCSD(T)": 0.262, "ZBL": 2.07, "Kr–C": 0.867, "Molière": 0.887}, {"distance_Å": 2.6, "r²SCAN": -1.0, "LDA": -1.201, "PBE0": -0.844, "ωB97M-V": -0.712, "Hartree–Fock": -0.033, "MP2": -0.786, "CCSD(T)": -0.668, "ZBL": 1.26, "Kr–C": 0.433, "Molière": 0.423}], "closest_approach": {"about": "The turning point of a head-on collision with that energy in the centre-of-mass frame, by interpolating each method's energies.", "values": [{"energy_eV": 1, "distance_Å": {"r²SCAN": 2.242, "LDA": 2.174, "PBE0": 2.26, "ωB97M-V": 2.267, "Hartree–Fock": 2.408, "MP2": 2.279, "CCSD(T)": 2.293, "ZBL": 2.695, "Kr–C": 2.359, "Molière": 2.368}, "formulas'_errors_in_%_of_r²SCAN's_distance": {"ZBL": 20.2, "Kr–C": 5.2, "Molière": 5.6}, "of_the_methods_but_Hartree–Fock": {"spread_in_%_of_r²SCAN's_distance": 5.3, "against_ZBL": "all stop the atoms closer together"}}, {"energy_eV": 3, "distance_Å": {"r²SCAN": 2.019, "LDA": 1.963, "PBE0": 2.033, "ωB97M-V": 2.036, "Hartree–Fock": 2.188, "MP2": 2.058, "CCSD(T)": 2.066, "ZBL": 2.255, "Kr–C": 2.047, "Molière": 2.076}, "formulas'_errors_in_%_of_r²SCAN's_distance": {"ZBL": 11.7, "Kr–C": 1.4, "Molière": 2.8}, "of_the_methods_but_Hartree–Fock": {"spread_in_%_of_r²SCAN's_distance": 5.1, "against_ZBL": "all stop the atoms closer together"}}, {"energy_eV": 10, "distance_Å": {"r²SCAN": 1.7, "LDA": 1.674, "PBE0": 1.706, "ωB97M-V": 1.71, "Hartree–Fock": 1.773, "MP2": 1.713, "CCSD(T)": 1.72, "ZBL": 1.818, "Kr–C": 1.713, "Molière": 1.761}, "formulas'_errors_in_%_of_r²SCAN's_distance": {"ZBL": 6.9, "Kr–C": 0.8, "Molière": 3.6}, "of_the_methods_but_Hartree–Fock": {"spread_in_%_of_r²SCAN's_distance": 2.7, "against_ZBL": "all stop the atoms closer together"}}, {"energy_eV": 30, "distance_Å": {"r²SCAN": 1.406, "LDA": 1.393, "PBE0": 1.408, "ωB97M-V": 1.41, "Hartree–Fock": 1.435, "MP2": 1.41, "CCSD(T)": 1.414, "ZBL": 1.466, "Kr–C": 1.418, "Molière": 1.481}, "formulas'_errors_in_%_of_r²SCAN's_distance": {"ZBL": 4.3, "Kr–C": 0.9, "Molière": 5.4}, "of_the_methods_but_Hartree–Fock": {"spread_in_%_of_r²SCAN's_distance": 1.5, "against_ZBL": "all stop the atoms closer together"}}, {"energy_eV": 100, "distance_Å": {"r²SCAN": 1.093, "LDA": 1.087, "PBE0": 1.094, "ωB97M-V": 1.095, "Hartree–Fock": 1.103, "MP2": 1.094, "CCSD(T)": 1.095, "ZBL": 1.131, "Kr–C": 1.112, "Molière": 1.185}, "formulas'_errors_in_%_of_r²SCAN's_distance": {"ZBL": 3.5, "Kr–C": 1.7, "Molière": 8.4}, "of_the_methods_but_Hartree–Fock": {"spread_in_%_of_r²SCAN's_distance": 0.8, "against_ZBL": "all stop the atoms closer together"}}, {"energy_eV": 300, "distance_Å": {"r²SCAN": 0.833, "LDA": 0.831, "PBE0": 0.833, "ωB97M-V": 0.834, "Hartree–Fock": 0.836, "MP2": 0.833, "CCSD(T)": 0.833, "ZBL": 0.865, "Kr–C": 0.855, "Molière": 0.927}, "formulas'_errors_in_%_of_r²SCAN's_distance": {"ZBL": 3.8, "Kr–C": 2.7, "Molière": 11.3}, "of_the_methods_but_Hartree–Fock": {"spread_in_%_of_r²SCAN's_distance": 0.4, "against_ZBL": "all stop the atoms closer together"}}, {"energy_eV": 1000, "distance_Å": {"r²SCAN": 0.612, "LDA": 0.611, "PBE0": 0.612, "ωB97M-V": 0.612, "Hartree–Fock": 0.613, "MP2": 0.612, "CCSD(T)": 0.612, "ZBL": 0.616, "Kr–C": 0.611, "Molière": 0.664}, "formulas'_errors_in_%_of_r²SCAN's_distance": {"ZBL": 0.6, "Kr–C": -0.1, "Molière": 8.6}, "of_the_methods_but_Hartree–Fock": {"spread_in_%_of_r²SCAN's_distance": 0.3, "against_ZBL": "all stop the atoms closer together"}}, {"energy_eV": 3000, "distance_Å": {"r²SCAN": 0.4266, "LDA": 0.426, "PBE0": 0.4265, "ωB97M-V": 0.4266, "Hartree–Fock": 0.4271, "MP2": 0.4268, "CCSD(T)": 0.4268, "ZBL": 0.4293, "Kr–C": 0.4273, "Molière": 0.4528}, "formulas'_errors_in_%_of_r²SCAN's_distance": {"ZBL": 0.6, "Kr–C": 0.2, "Molière": 6.1}, "of_the_methods_but_Hartree–Fock": {"spread_in_%_of_r²SCAN's_distance": 0.2, "against_ZBL": "all stop the atoms closer together"}}]}, "momentum_transfer_cross_section": {"about": "The classical scattering integral of 1 − cos θ over the impact area, at that energy in the centre-of-mass frame, by our own quadrature. A calculated curve counts only where it's positive, so the pair's attraction is left out. The nuclear stopping is the energy that the moving atom loses to one at rest, integrated over the impact area, and so is that area times half its loss in a head-on collision. It's for the elements' mean masses, and leaves out electronic stopping.", "values": [{"energy_eV": 100, "area_Å²": {"r²SCAN": 4.41, "LDA": 4.36, "PBE0": 4.42, "ωB97M-V": 4.43, "Hartree–Fock": 4.52, "MP2": 4.42, "CCSD(T)": 4.44, "ZBL": 4.7, "Kr–C": 4.52, "Molière": 5.06}, "formulas'_errors_in_%_of_r²SCAN's_area": {"ZBL": 6.5, "Kr–C": 2.3, "Molière": 14.6}, "nuclear_stopping": {"Ge on Rb": {"energy_in_the_laboratory_eV": 185, "eV_Å²": {"r²SCAN": 405.0, "ZBL": 432.0}}, "Rb on Ge": {"energy_in_the_laboratory_eV": 218, "eV_Å²": {"r²SCAN": 477.0, "ZBL": 508.0}}}}, {"energy_eV": 300, "area_Å²": {"r²SCAN": 2.63, "LDA": 2.61, "PBE0": 2.63, "ωB97M-V": 2.64, "Hartree–Fock": 2.65, "MP2": 2.63, "CCSD(T)": 2.64, "ZBL": 2.82, "Kr–C": 2.76, "Molière": 3.2}, "formulas'_errors_in_%_of_r²SCAN's_area": {"ZBL": 7.3, "Kr–C": 4.9, "Molière": 21.7}, "nuclear_stopping": {"Ge on Rb": {"energy_in_the_laboratory_eV": 555, "eV_Å²": {"r²SCAN": 725.0, "ZBL": 778.0}}, "Rb on Ge": {"energy_in_the_laboratory_eV": 653, "eV_Å²": {"r²SCAN": 853.0, "ZBL": 915.0}}}}, {"energy_eV": 1000, "area_Å²": {"r²SCAN": 1.42, "LDA": 1.42, "PBE0": 1.42, "ωB97M-V": 1.42, "Hartree–Fock": 1.43, "MP2": 1.42, "CCSD(T)": 1.42, "ZBL": 1.49, "Kr–C": 1.46, "Molière": 1.74}, "formulas'_errors_in_%_of_r²SCAN's_area": {"ZBL": 4.6, "Kr–C": 2.9, "Molière": 22.2}, "nuclear_stopping": {"Ge on Rb": {"energy_in_the_laboratory_eV": 1850, "eV_Å²": {"r²SCAN": 1310.0, "ZBL": 1370.0}}, "Rb on Ge": {"energy_in_the_laboratory_eV": 2177, "eV_Å²": {"r²SCAN": 1540.0, "ZBL": 1610.0}}}}, {"energy_eV": 3000, "area_Å²": {"r²SCAN": 0.747, "LDA": 0.745, "PBE0": 0.747, "ωB97M-V": 0.747, "Hartree–Fock": 0.748, "MP2": 0.748, "CCSD(T)": 0.748, "ZBL": 0.757, "Kr–C": 0.748, "Molière": 0.867}, "formulas'_errors_in_%_of_r²SCAN's_area": {"ZBL": 1.3, "Kr–C": 0.2, "Molière": 16.1}, "nuclear_stopping": {"Ge on Rb": {"energy_in_the_laboratory_eV": 5549, "eV_Å²": {"r²SCAN": 2060.0, "ZBL": 2090.0}}, "Rb on Ge": {"energy_in_the_laboratory_eV": 6530, "eV_Å²": {"r²SCAN": 2420.0, "ZBL": 2450.0}}}}]}, "electronic_states": {"about": "In r²SCAN. The screening is the energy as a share of the bare nuclei's repulsion. The spin is the excess of electrons with one spin over those with the other, or 2S. Where S² is well over S(S + 1), the determinant mixes several spin states, and its spin needn't be the true ground state's. Other methods' spins are given where their lowest configuration's differs. A dipole is positive if the second atom's end is. The next configuration's energy is over the lowest's, and is given only where one that was run lies within 1 eV. It has to differ in its numbers of σ, π, δ or φ electrons, or of doubly filled orbitals.", "values": [{"distance_Å": 0.3, "screening": 0.135, "electrons": "28 σ, 29 π, 12 δ", "spin": 1, "S²": 0.75, "highest_filled_level_eV": -2.99, "dipole_D": 2.87, "next_configuration_eV": 0.63, "starts_tried": 9}, {"distance_Å": 0.35, "screening": 0.106, "electrons": "28 σ, 29 π, 12 δ", "spin": 1, "S²": 0.76, "highest_filled_level_eV": -3.57, "dipole_D": 3.0, "starts_tried": 6}, {"distance_Å": 0.4, "screening": 0.0845, "electrons": "28 σ, 29 π, 12 δ", "spin": 1, "S²": 0.75, "highest_filled_level_eV": -2.24, "dipole_D": -0.31, "next_configuration_eV": 0.35, "starts_tried": 7}, {"distance_Å": 0.45, "screening": 0.0678, "electrons": "28 σ, 29 π, 12 δ", "spin": 1, "S²": 0.75, "highest_filled_level_eV": -2.33, "dipole_D": 2.11, "next_configuration_eV": 0.99, "starts_tried": 16}, {"distance_Å": 0.5, "screening": 0.0552, "electrons": "28 σ, 30 π, 11 δ", "spin": 3, "S²": 3.76, "highest_filled_level_eV": -3.97, "dipole_D": 2.21, "spin_in_other_methods": {"LDA": 1, "PBE0": 1, "ωB97M-V": 1, "MP2": 1, "CCSD(T)": 1}, "next_configuration_eV": 0.2, "starts_tried": 23}, {"distance_Å": 0.6, "screening": 0.0377, "electrons": "30 σ, 30 π, 9 δ", "spin": 3, "S²": 3.76, "highest_filled_level_eV": -3.84, "dipole_D": 3.54, "next_configuration_eV": 0.34, "starts_tried": 23}, {"distance_Å": 0.7, "screening": 0.0244, "electrons": "30 σ, 30 π, 9 δ", "spin": 3, "S²": 3.77, "highest_filled_level_eV": -2.84, "dipole_D": 3.01, "spin_in_other_methods": {"MP2": 1, "CCSD(T)": 1}, "next_configuration_eV": 0.27, "starts_tried": 22}, {"distance_Å": 0.8, "screening": 0.0165, "electrons": "30 σ, 31 π, 8 δ", "spin": 1, "S²": 0.76, "highest_filled_level_eV": -2.76, "dipole_D": 4.14, "spin_in_other_methods": {"Hartree–Fock": 3}, "next_configuration_eV": 0.36, "starts_tried": 15}, {"distance_Å": 0.9, "screening": 0.0117, "electrons": "30 σ, 31 π, 8 δ", "spin": 1, "S²": 0.76, "highest_filled_level_eV": -2.81, "dipole_D": 4.54, "next_configuration_eV": 0.82, "starts_tried": 14}, {"distance_Å": 1.0, "screening": 0.00849, "electrons": "30 σ, 31 π, 8 δ", "spin": 1, "S²": 0.76, "highest_filled_level_eV": -2.87, "dipole_D": 4.88, "starts_tried": 14}, {"distance_Å": 1.1, "screening": 0.00627, "electrons": "30 σ, 31 π, 8 δ", "spin": 1, "S²": 0.76, "highest_filled_level_eV": -2.9, "dipole_D": 5.18, "starts_tried": 14}, {"distance_Å": 1.2, "screening": 0.00464, "electrons": "30 σ, 31 π, 8 δ", "spin": 1, "S²": 0.76, "highest_filled_level_eV": -2.92, "dipole_D": 5.45, "starts_tried": 14}, {"distance_Å": 1.3, "screening": 0.00342, "electrons": "30 σ, 31 π, 8 δ", "spin": 1, "S²": 0.76, "highest_filled_level_eV": -2.93, "dipole_D": 5.71, "starts_tried": 14}, {"distance_Å": 1.4, "screening": 0.00252, "electrons": "30 σ, 31 π, 8 δ", "spin": 1, "S²": 0.76, "highest_filled_level_eV": -2.92, "dipole_D": 5.95, "starts_tried": 14}, {"distance_Å": 1.5, "screening": 0.00185, "electrons": "30 σ, 31 π, 8 δ", "spin": 1, "S²": 0.76, "highest_filled_level_eV": -2.9, "dipole_D": 6.15, "starts_tried": 14}, {"distance_Å": 1.6, "screening": 0.00136, "electrons": "30 σ, 31 π, 8 δ", "spin": 1, "S²": 0.76, "highest_filled_level_eV": -2.86, "dipole_D": 6.32, "starts_tried": 14}, {"distance_Å": 1.8, "screening": 0.00073, "electrons": "30 σ, 31 π, 8 δ", "spin": 1, "S²": 0.76, "highest_filled_level_eV": -2.77, "dipole_D": 6.59, "starts_tried": 13}, {"distance_Å": 2.0, "screening": 0.000378, "electrons": "30 σ, 31 π, 8 δ", "spin": 1, "S²": 0.76, "highest_filled_level_eV": -2.68, "dipole_D": 6.85, "next_configuration_eV": 0.63, "starts_tried": 14}, {"distance_Å": 2.2, "screening": 0.000175, "electrons": "31 σ, 30 π, 8 δ", "spin": 3, "S²": 3.75, "highest_filled_level_eV": -2.83, "dipole_D": 4.66, "spin_in_other_methods": {"LDA": 1, "PBE0": 1, "ωB97M-V": 1, "CCSD(T)": 1}, "next_configuration_eV": 0.01, "starts_tried": 17}, {"distance_Å": 2.4, "screening": -1.96e-05, "electrons": "31 σ, 30 π, 8 δ", "spin": 3, "S²": 3.75, "highest_filled_level_eV": -3.04, "dipole_D": 6.42, "next_configuration_eV": 0.58, "starts_tried": 14}, {"distance_Å": 2.6, "screening": -0.000153, "electrons": "31 σ, 30 π, 8 δ", "spin": 3, "S²": 3.75, "highest_filled_level_eV": -3.2, "dipole_D": 7.62, "starts_tried": 14}]}, "convergence_with_the_basis": [{"distance_Å": 0.45, "r²SCAN_eV": {"double_zeta": 2593.8, "triple_zeta": 2567.9, "quadruple_zeta": 2565.9}, "triple_over_quadruple_in_%": 0.1}, {"distance_Å": 0.8, "r²SCAN_eV": {"double_zeta": 353.8, "triple_zeta": 351.5, "quadruple_zeta": 350.7}, "triple_over_quadruple_in_%": 0.2}, {"distance_Å": 1.4, "r²SCAN_eV": {"double_zeta": 30.87, "triple_zeta": 30.63, "quadruple_zeta": 30.51}, "triple_over_quadruple_in_%": 0.4}, {"distance_Å": 2.0, "r²SCAN_eV": {"double_zeta": 3.283, "triple_zeta": 3.226, "quadruple_zeta": 3.193}, "triple_over_quadruple_in_%": 1.0}], "against_VASP": {"about": "How close VASP's PAW files can come. These are other runs than those above: r²SCAN without spin and with Fermi smearing of 0.3 eV, for the pair and its atoms, so that both codes treat spin and occupations alike. The values are free energies. VASP had its PBE-made files, a cubic box of 11 Å and the stated cutoff. Its error is against PySCF with all electrons, and includes those of its frozen cores, its overlapping spheres, its cutoff and its box, and that of PySCF's basis. The box's reached 3.5% in tests with Cs, at 3 eV. VASP's error is given as a percentage only where the all-electron repulsion is over 3 eV. A null is a run that didn't converge or finish, as VASP's may not where its spheres overlap far.", "values": [{"distance_Å": 0.9, "all_electrons_eV": 220.6, "VASP_eV": {"Ge and Rb_pv at 400 eV": 96.58, "Ge_d and Rb_sv at 400 eV": 272.1, "Ge_sv_GW and Rb_sv_GW at 900 eV": 326.2}, "error_in_%": {"Ge and Rb_pv at 400 eV": -56.2, "Ge_d and Rb_sv at 400 eV": 23.4, "Ge_sv_GW and Rb_sv_GW at 900 eV": 47.9}}, {"distance_Å": 1.0, "all_electrons_eV": 144.6, "VASP_eV": {"Ge and Rb_pv at 400 eV": 68.61, "Ge_d and Rb_sv at 400 eV": 177.6, "Ge_sv_GW and Rb_sv_GW at 900 eV": 208.9}, "error_in_%": {"Ge and Rb_pv at 400 eV": -52.5, "Ge_d and Rb_sv at 400 eV": 22.8, "Ge_sv_GW and Rb_sv_GW at 900 eV": 44.5}}, {"distance_Å": 1.1, "all_electrons_eV": 96.94, "VASP_eV": {"Ge and Rb_pv at 400 eV": 49.02, "Ge_d and Rb_sv at 400 eV": 117.9, "Ge_sv_GW and Rb_sv_GW at 900 eV": 130.3}, "error_in_%": {"Ge and Rb_pv at 400 eV": -49.4, "Ge_d and Rb_sv at 400 eV": 21.6, "Ge_sv_GW and Rb_sv_GW at 900 eV": 34.5}}, {"distance_Å": 1.2, "all_electrons_eV": 65.64, "VASP_eV": {"Ge and Rb_pv at 400 eV": 35.4, "Ge_d and Rb_sv at 400 eV": 78.46, "Ge_sv_GW and Rb_sv_GW at 900 eV": 80.32}, "error_in_%": {"Ge and Rb_pv at 400 eV": -46.1, "Ge_d and Rb_sv at 400 eV": 19.5, "Ge_sv_GW and Rb_sv_GW at 900 eV": 22.4}}, {"distance_Å": 1.3, "all_electrons_eV": 44.61, "VASP_eV": {"Ge and Rb_pv at 400 eV": 25.97, "Ge_d and Rb_sv at 400 eV": 51.83, "Ge_sv_GW and Rb_sv_GW at 900 eV": 50.19}, "error_in_%": {"Ge and Rb_pv at 400 eV": -41.8, "Ge_d and Rb_sv at 400 eV": 16.2, "Ge_sv_GW and Rb_sv_GW at 900 eV": 12.5}}, {"distance_Å": 1.4, "all_electrons_eV": 30.4, "VASP_eV": {"Ge and Rb_pv at 400 eV": 19.39, "Ge_d and Rb_sv at 400 eV": 34.11, "Ge_sv_GW and Rb_sv_GW at 900 eV": 32.26}, "error_in_%": {"Ge and Rb_pv at 400 eV": -36.2, "Ge_d and Rb_sv at 400 eV": 12.2, "Ge_sv_GW and Rb_sv_GW at 900 eV": 6.1}}, {"distance_Å": 1.5, "all_electrons_eV": 20.78, "VASP_eV": {"Ge and Rb_pv at 400 eV": 14.68, "Ge_d and Rb_sv at 400 eV": 22.56, "Ge_sv_GW and Rb_sv_GW at 900 eV": 21.35}, "error_in_%": {"Ge and Rb_pv at 400 eV": -29.4, "Ge_d and Rb_sv at 400 eV": 8.5, "Ge_sv_GW and Rb_sv_GW at 900 eV": 2.7}}, {"distance_Å": 1.6, "all_electrons_eV": 14.26, "VASP_eV": {"Ge and Rb_pv at 400 eV": 11.18, "Ge_d and Rb_sv at 400 eV": 15.07, "Ge_sv_GW and Rb_sv_GW at 900 eV": 14.46}, "error_in_%": {"Ge and Rb_pv at 400 eV": -21.6, "Ge_d and Rb_sv at 400 eV": 5.7, "Ge_sv_GW and Rb_sv_GW at 900 eV": 1.5}}, {"distance_Å": 1.8, "all_electrons_eV": 6.698, "VASP_eV": {"Ge and Rb_pv at 400 eV": 6.333, "Ge_d and Rb_sv at 400 eV": 6.945, "Ge_sv_GW and Rb_sv_GW at 900 eV": 6.829}, "error_in_%": {"Ge and Rb_pv at 400 eV": -5.5, "Ge_d and Rb_sv at 400 eV": 3.7, "Ge_sv_GW and Rb_sv_GW at 900 eV": 1.9}}, {"distance_Å": 2.0, "all_electrons_eV": 3.014, "VASP_eV": {"Ge and Rb_pv at 400 eV": 3.291, "Ge_d and Rb_sv at 400 eV": 3.165, "Ge_sv_GW and Rb_sv_GW at 900 eV": 3.128}, "error_in_%": {"Ge and Rb_pv at 400 eV": 9.2, "Ge_d and Rb_sv at 400 eV": 5.0, "Ge_sv_GW and Rb_sv_GW at 900 eV": 3.8}}, {"distance_Å": 2.2, "all_electrons_eV": 1.14, "VASP_eV": {"Ge and Rb_pv at 400 eV": 1.439, "Ge_d and Rb_sv at 400 eV": 1.255, "Ge_sv_GW and Rb_sv_GW at 900 eV": 1.242}}]}, "run_times": ["a free atom's levels in PySCF, in r²SCAN and then Hartree–Fock, to choose its frozen core, 2 runs (1 atoms): 3 to 5 s each on 16 vCPUs (AMD EPYC).", "all-electron runs of a free atom in PySCF: a search of its configurations in r²SCAN, and then LDA, PBE0, ωB97M-V, Hartree–Fock, MP2 and CCSD(T), 2 runs (1 atoms): 18 to 30 s each on 16 vCPUs (AMD EPYC).", "all-electron runs of the pair at each distance in PySCF: a search of its configurations in r²SCAN, and then LDA, PBE0, ωB97M-V, Hartree–Fock, MP2 and CCSD(T) (2 atoms): 1,650 s on 32 vCPUs (AMD EPYC).", "a search of the pair's configurations, in all-electron Hartree–Fock in PySCF (2 atoms): 1,143 s on 16 vCPUs (AMD EPYC).", "all-electron r²SCAN single points without spin in PySCF, of the pair and its atoms (2 atoms): 175 s on 16 vCPUs (AMD EPYC)."]}